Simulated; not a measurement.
{"formula": "Ni5ZnAl6", "space_group": "Cmmm", "property": "relaxed structure and formation energy", "method": {"name": "r²SCAN", "program": "dft", "known_error": "On alloys and other crystals with few anions or none in our tests, it missed measured formation enthalpies by 0.05 eV per atom and volumes by 1.5% on average. Its competing phases and elements may have used any of our builds. Put on one zero, their energies agreed within 0.13 meV per atom in nine of ten, but about one magnetic run in fifty ended in another state."}, "notes": ["A learned potential took the relaxation's first steps, and DFT finished it. No distortion of lower symmetry was looked for, except any that an order of spins or orbitals brings, so the crystal may be unstable against one.", "The hull is built from a list of measured and predicted phases of these elements, in the same method. Most of those were relaxed by a learned potential and then loosely by DFT, which in a few left the potential's cell as it was.", "In our tests the cohesive energies of 22 transition metals missed by 0.4 eV per atom on average, and a compound carries its elements' errors in proportion.", "The states at the Fermi level are averaged over about 0.1 eV.", "A label such as Ni1 counts that element's sites, in the structure's order.", "The formation energy is relative to ferromagnetic fcc Ni, hcp Zn and fcc Al.", "Our list of phases has no other structure of this formula, so none was compared."], "structure": {"cell": {"a": 4.08, "b": 12.26, "c": 5.822}, "sites": [["Ni", "2a", 0, 0, 0], ["Ni", "4i", 0, 0.3358, 0], ["Ni", "4j", 0, 0.3347, 0.5], ["Zn", "2d", 0, 0, 0.5], ["Al", "4l", 0, 0.5, 0.2383], ["Al", "8n", 0, 0.1716, 0.244]], "relaxed_in": "r²SCAN", "before_relaxation": {"source": "a calculated one from the Alexandria database", "space_group": "Cmmm", "cell": {"a": 4.149, "b": 12.46, "c": 5.81}, "sites": [["Ni", "2a", 0, 0, 0], ["Ni", "4i", 0, 0.3368, 0], ["Ni", "4j", 0, 0.3353, 0.5], ["Zn", "2d", 0, 0, 0.5], ["Al", "4l", 0, 0.5, 0.2386], ["Al", "8n", 0, 0.1724, 0.2439]]}}, "values": {"formation_energy_eV_per_atom": -0.554, "energy_above_hull_meV_per_atom": 57, "cohesive_energy_eV_per_atom": 4.41, "band_gap_eV": 0.0, "states_at_fermi_level_per_eV_per_atom": 0.29, "unenhanced_sommerfeld_coefficient_mJ_per_K2_per_mol_of_atoms": 0.69, "density_g_per_cm3": 5.94, "volume_Å3_per_atom": 12.13, "magnetic_order": "none", "dimensions_of_bonding": 3, "is_polar": false, "nearest_neighbours_Å": {"Ni–Al": 2.44, "Zn–Al": 2.55}, "neighbours": {"Ni1": "8 Al (4 at 2.47 and 4 at 2.54 Å), 4 Ni at 2.87 Å and 2 Zn at 2.91 Å", "Ni2": "8 Al (2 at 2.44, 2 at 2.46 and 4 at 2.49 Å) and 6 Ni (2 at 2.87, 2 at 2.91 and 2 at 2.93 Å)", "Ni3": "8 Al (2 at 2.49, 4 at 2.53 and 2 at 2.54 Å), 2 Zn at 2.88 Å and 4 Ni at 2.91 Å", "Zn": "8 Al (4 at 2.55 and 4 at 2.58 Å) and 6 Ni (4 at 2.88 and 2 at 2.91 Å)", "Al1": "6 Ni (2 at 2.44, 2 at 2.47 and 2 at 2.54 Å), 2 Zn at 2.55 Å and 5 Al (1 at 2.77 and 4 at 2.93 Å)", "Al2": "7 Ni at 2.46 to 2.54 Å, 1 Zn at 2.58 Å and 6 Al at 2.80 to 2.98 Å"}, "lowest_mixture_of_other_formulas": [{"formula": "Ni3Al4", "space_group": "Ia-3d", "share_of_atoms": 0.689, "formation_energy_eV_per_atom": -0.654, "structure_is_from": "the Materials Project"}, {"formula": "NiAl", "space_group": "Pm-3m", "share_of_atoms": 0.212, "formation_energy_eV_per_atom": -0.676, "structure_is_from": "the Materials Project"}, {"formula": "Ni2Zn11", "space_group": "I-43m", "share_of_atoms": 0.099, "formation_energy_eV_per_atom": -0.168, "structure_is_from": "the Materials Project"}], "energy_above_that_mixture_meV_per_atom": 57}, "notes_on_the_results": {"notes": ["No lower state came from starting with parallel spins."]}, "run_times": {"relaxation_and_ground_state": ["The learned potential PET-OMat, first guess at the structure, which DFT may not use (12 atoms): 11 s on 4 vCPUs (AMD EPYC).", "r²SCAN single point, 5 runs (12 atoms): from 5 s (216 k-points, light settings) to 14 s (216 k-points, spin-polarised, light settings) on 4 vCPUs (AMD EPYC), summing to 45 s.", "r²SCAN relaxation, 2 runs (12 atoms): 8 s (270 k-points, 6 steps) and 19 s (576 k-points, 4 steps) on 16 vCPUs (Intel Xeon).", "r²SCAN single point with band energies (12 atoms, 320 k-points, bands at 261 k-points): 10 s on 16 vCPUs (Intel Xeon).", "Together these used 14 vCPU-minutes."]}}